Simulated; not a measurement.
{"material": "ZrAl₃ on GaN(000-1)", "family": "contacts to nitride semiconductors", "design": {"semiconductor": "GaN", "face": "(000-1)", "contact": "ZrAl3"}, "name": "ZrAl₃ on GaN(000-1)", "semiconductor": "GaN", "semiconductor_face": "(000-1)", "contact": "ZrAl3", "contact_structure": "relaxed from COD 2100751", "contact_space_group": "I4/mmm", "spin": "none, so any magnetic order is left out", "terminating_element": null, "segregated_element": null, "method": "Periodic cells of alternating semiconductor and contact, each with two interfaces and its own orientation of the contact, which takes the strain. The learned potential PET-MAD chose each cell's endings and arrangement. Our DFT code then relaxed all but the semiconductor's middle in r²SCAN (PAW, 480 eV). A barrier joins r²SCAN's Fermi level to the bulk's HSE06 band edges through the electrostatic potential in that middle, with spin–orbit coupling in the valence edge. It is the named face's, and the interface energy is the mean of that face's and the opposite one's. The interface energy is against the bulk semiconductor and the strained contact, whose strain energy is the learned potential's, at the chemical potentials given, which are in the middle of any range that is left free, and against the pure element for any added atoms. That with no reservoir has each cell at the potentials that favour it least, of those that the two crystals allow. A relaxation has settled once its forces are under 0.12 eV/Å and the next step promises under 0.03 eV, or once they are under 0.35 eV/Å and two steps have gained under 0.03 eV.", "check_against_measurements": {"summary": "This method failed its comparison with measurements on such contacts. Against published electron barriers of 13 contacts on GaN and AlN, it was 1.16 eV off (root mean square), though studies of n-type and p-type layers differ by more than that among themselves. Within one study, the difference between two contacts was 1.00 eV off, which is worse than the 0.42 eV of predicting none. AlGaN₂, BN, most compounds and interface energies are unchecked. That comparison came before the search was made to favour stoichiometric faces, and a rerun of most of its cases was still worse than predicting none. The calculated gaps of GaN and AlN are 3.15 and 5.61 eV, against a measured 3.43 (Liu et al., MRS Proceedings) and 6.02 (Physical Review B 82, 075208, 2010). So these values are this method's, and aren't known to be a real contact's.", "properties": {}}, "notes": ["with one cell, the barrier is that of the arrangement found, and another search could give a different one", "on this polar face the barrier is rough, as the potential's slope in the semiconductor's middle is followed in a straight line to the face", "every interface is clean and at 0 K; the search lets the outer 3 to 4 Å of each crystal mix, which for a reactive metal can take up most or all of the contact, as that may be only 11 Å thick", "the search is short and can miss the lowest arrangement, and the barriers have no image lowering or band bending", "the k-mesh is shifted to leave out the zone's centre, so states at a band's very edge aren't sampled; a negative barrier means that the Fermi level lies in the band, and its size is rough", "VASP supplied the band edges' small steps from the k-mesh to the true extrema, and the spin–orbit shift", "in choosing the cells, any more or less N than a stoichiometric face has was priced at whichever end of the semiconductor's range of chemical potentials favours it least", "the search could add or remove outer atoms, so the element that meets the contact needn't be the one that usually ends this face"], "caution": "Some of these results are doubtful; see the notes after them.", "electron_barrier_eV": 0.4, "hole_barrier_eV": 2.76, "hse06_band_gap_eV": 3.15, "interface_energy_J_per_m2": 0.32, "interface_energy_with_no_reservoir_J_per_m2": 1.22, "values_are": "means over the cells", "cells_without_a_result": 0, "barrier_standard_error_eV": 0.27, "barrier_standard_error_is": "from the 0.27 eV by which such a contact's cells usually scatter", "chemical_potentials_against_the_elements_eV": {"Ga": -0.65, "N": -0.65, "Zr": -1.06, "Al": -0.35}, "cells": [{"contact_face": "(001)", "contact_strains_percent": [-2.4, -6.1], "area_angstrom2": 44.0, "formula": "Al39Ga40N46Zr12", "electron_barrier_eV": 0.4, "hole_barrier_eV": 2.76, "interface_energy_J_per_m2": 0.32, "rough_electron_barrier_at_the_opposite_face_eV": 0.82, "depth_of_the_deepest_atom_whose_bonding_differs_from_the_bulks_angstrom": 5.5, "k_mesh": [6, 4, 1], "largest_force_eV_per_angstrom": 0.084, "relaxation_settled": true, "thickest_mixed_layer_angstrom": 1.0, "contact_atoms": 51, "contact_atoms_over_3.6_angstrom_from_the_semiconductors": 32, "structure_from_the_learned_potential": {"lattice_angstrom": [[4.783, 2.761, 0.0], [-6.377, 5.523, 0.0], [0.719, -4.543, 41.876]], "species": ["Al", "Al", "Al", "Zr", "Zr", "Zr", "Al", "N", "N", "N", "Al", "N", "N", "Al", "Al", "N", "Ga", "Ga", "N", "N", "Ga", "N", "N", "Ga", "Ga", "Ga", "Ga", "Ga", "Ga", "Ga", "N", "N", "N", "N", "N", "Ga", "Ga", "Ga", "Ga", "Ga", "N", "N", "N", "N", "N", "Ga", "Ga", "Ga", "Ga", "Ga", "N", "N", "N", "N", "N", "Ga", "Ga", "Ga", "Ga", "Ga", "N", "N", "N", "N", "N", "Ga", "Ga", "Ga", "Ga", "Ga", "N", "N", "N", "N", "N", "Ga", "Ga", "Ga", "Ga", "Ga", "N", "N", "N", "N", "N", "Ga", "Ga", "Ga", "Ga", "Ga", "N", "N", "N", "N", "N", "Al", "Al", "Al", "Al", "Al", "N", "Zr", "Zr", "Zr", "Al", "Al", "Al", "Al", "Al", "Al", "Al", "Al", "Al", "Al", "Al", "Al", "Zr", "Zr", "Zr", "Al", "Al", "Al", "Al", "Al", "Al", "Zr", "Zr", "Zr", "Al", "Al", "Al", "Al", "Al", "Al", "Al", "Al", "Al"], "cartesian_positions_angstrom": [[-2.991, 3.795, -13.876], [1.289, 2.049, -13.856], [-0.853, 7.544, -13.66], [3.301, 4.018, -13.62], [-0.252, 4.566, -13.618], [-3.223, 6.267, -11.641], [1.542, 3.398, -11.383], [-0.068, 4.389, -11.412], [3.209, 4.294, -11.298], [-3.182, 4.349, -10.848], [-1.535, 3.36, -10.758], [-1.618, 7.134, -10.672], [1.552, 1.702, -10.514], [-0.007, 6.12, -10.674], [-0.101, 0.728, -10.442], [-1.452, 3.372, -8.868], [-3.114, 4.33, -8.722], [1.646, 1.572, -8.462], [0.054, 6.077, -8.77], [-0.087, 0.622, -8.463], [-1.632, 6.987, -8.542], [-3.155, 6.012, -7.767], [1.61, 3.262, -7.566], [-0.08, 4.375, -7.806], [3.229, 4.499, -7.758], [-3.176, 5.559, -5.697], [-1.56, 2.769, -5.564], [-0.024, 5.44, -5.59], [-0.001, 0.013, -5.214], [1.568, 2.84, -5.596], [-4.768, 6.475, -5.006], [-3.209, 3.725, -4.977], [-1.606, 6.438, -4.931], [3.172, 3.644, -4.838], [0.012, 3.643, -4.791], [-4.783, 6.443, -2.917], [-3.188, 3.682, -2.917], [-1.594, 6.443, -2.917], [3.188, 3.682, -2.917], [0.0, 3.682, -2.917], [-3.188, 5.522, -2.277], [-1.594, 2.761, -2.277], [0.0, 5.522, -2.277], [0.0, 0.0, -2.277], [1.594, 2.761, -2.277], [-3.188, 5.522, -0.32], [-1.594, 2.761, -0.32], [0.0, 5.522, -0.32], [0.0, 0.0, -0.32], [1.594, 2.761, -0.32], [-4.783, 6.443, 0.32], [-3.188, 3.682, 0.32], [-1.594, 6.443, 0.32], [3.188, 3.682, 0.32], [0.0, 3.682, 0.32], [-4.783, 6.443, 2.277], [-3.188, 3.682, 2.277], [-1.594, 6.443, 2.277], [3.188, 3.682, 2.277], [0.0, 3.682, 2.277], [-3.188, 5.522, 2.917], [-1.594, 2.761, 2.917], [0.0, 5.522, 2.917], [0.0, 0.0, 2.917], [1.594, 2.761, 2.917], [-3.189, 5.528, 4.862], [-1.594, 2.764, 4.865], [-0.001, 5.525, 4.864], [0.003, 0.004, 4.866], [1.596, 2.762, 4.863], [-4.781, 6.446, 5.523], [-3.19, 3.687, 5.506], [-1.597, 6.446, 5.511], [3.188, 3.681, 5.512], [0.003, 3.682, 5.509], [-3.194, 3.691, 7.444], [-1.602, 6.447, 7.45], [0.005, 3.683, 7.448], [3.187, 3.678, 7.451], [1.603, 0.93, 7.468], [-1.599, 2.761, 8.078], [-0.008, 5.528, 8.086], [-6.37, 5.528, 8.109], [-3.185, 5.52, 8.133], [1.594, 2.771, 8.137], [-1.604, 2.756, 9.994], [-0.026, 5.53, 10.011], [-6.35, 5.535, 10.037], [-3.175, 5.501, 10.081], [1.593, 2.795, 10.085], [-0.048, 3.705, 10.682], [-3.213, 3.632, 10.704], [3.228, 3.699, 10.717], [-1.59, 6.464, 10.722], [-4.748, 6.461, 10.73], [-0.377, 3.816, 12.542], [-3.16, 3.23, 12.571], [-4.673, 6.528, 12.596], [3.442, 3.786, 12.59], [-1.666, 6.637, 12.618], [0.226, 2.092, 13.207], [1.403, 3.807, 14.688], [-2.334, 4.821, 14.72], [0.307, 0.202, 14.809], [0.075, 6.155, 14.865], [-1.022, 2.494, 14.956], [-3.63, 7.071, 15.213], [-2.878, 2.958, 17.028], [-1.791, 6.611, 17.081], [0.817, 2.026, 17.076], [-4.229, 5.211, 17.069], [3.228, 3.427, 17.073], [-0.464, 4.339, 17.015], [-2.345, 4.788, 19.281], [0.305, 0.185, 19.301], [1.372, 3.87, 19.274], [0.048, 6.169, 19.331], [2.698, 1.566, 19.34], [-1.018, 2.491, 19.324], [-0.487, 4.324, 21.46], [-4.204, 5.25, 21.459], [3.231, 3.411, 21.463], [-1.814, 6.629, 21.46], [0.837, 2.029, 21.465], [-2.875, 2.944, 21.46], [0.051, 6.167, 23.56], [2.703, 1.572, 23.564], [-1.022, 2.483, 23.602], [-2.35, 4.797, 23.674], [0.315, 0.175, 23.679], [1.372, 3.866, 23.704], [-0.51, 4.347, 25.834], [-4.156, 5.262, 25.896], [3.291, 3.43, 25.856], [-1.766, 6.654, 25.887], [0.836, 1.993, 25.828], [-2.83, 2.998, 25.837]]}, "structure_relaxed_in_r2scan": {"lattice_angstrom": [[4.783, 2.761, 0.0], [-6.377, 5.523, 0.0], [0.614, -4.571, 41.797]], "species": ["Al", "Al", "Al", "Zr", "Zr", "Zr", "Al", "N", "N", "N", "Al", "N", "N", "Al", "Al", "N", "Ga", "Ga", "N", "N", "Ga", "N", "N", "Ga", "Ga", "Ga", "Ga", "Ga", "Ga", "Ga", "N", "N", "N", "N", "N", "Ga", "Ga", "Ga", "Ga", "Ga", "N", "N", "N", "N", "N", "Ga", "Ga", "Ga", "Ga", "Ga", "N", "N", "N", "N", "N", "Ga", "Ga", "Ga", "Ga", "Ga", "N", "N", "N", "N", "N", "Ga", "Ga", "Ga", "Ga", "Ga", "N", "N", "N", "N", "N", "Ga", "Ga", "Ga", "Ga", "Ga", "N", "N", "N", "N", "N", "Ga", "Ga", "Ga", "Ga", "Ga", "N", "N", "N", "N", "N", "Al", "Al", "Al", "Al", "Al", "N", "Zr", "Zr", "Zr", "Al", "Al", "Al", "Al", "Al", "Al", "Al", "Al", "Al", "Al", "Al", "Al", "Zr", "Zr", "Zr", "Al", "Al", "Al", "Al", "Al", "Al", "Zr", "Zr", "Zr", "Al", "Al", "Al", "Al", "Al", "Al", "Al", "Al", "Al"], "cartesian_positions_angstrom": [[-2.915, 3.82, -13.932], [1.373, 2.082, -13.848], [-0.92, 7.484, -13.648], [3.373, 4.029, -13.587], [-0.178, 4.607, -13.567], [-3.229, 6.27, -11.594], [1.58, 3.4, -11.354], [-0.027, 4.401, -11.39], [3.238, 4.314, -11.269], [-3.158, 4.37, -10.812], [-1.509, 3.38, -10.749], [-1.634, 7.138, -10.625], [1.57, 1.707, -10.463], [0.003, 6.152, -10.687], [-0.088, 0.731, -10.409], [-1.422, 3.385, -8.854], [-3.1, 4.325, -8.72], [1.663, 1.57, -8.438], [0.072, 6.073, -8.798], [-0.068, 0.617, -8.416], [-1.618, 6.971, -8.534], [-3.154, 6.004, -7.74], [1.621, 3.266, -7.556], [-0.052, 4.402, -7.816], [3.239, 4.508, -7.748], [-3.177, 5.563, -5.692], [-1.567, 2.764, -5.566], [-0.025, 5.445, -5.604], [-0.003, 0.022, -5.248], [1.565, 2.852, -5.598], [-4.769, 6.482, -4.981], [-3.209, 3.726, -4.94], [-1.609, 6.45, -4.907], [3.169, 3.64, -4.816], [0.008, 3.642, -4.779], [-4.783, 6.443, -2.917], [-3.188, 3.682, -2.917], [-1.594, 6.443, -2.917], [3.188, 3.682, -2.917], [0.0, 3.682, -2.917], [-3.188, 5.522, -2.277], [-1.594, 2.761, -2.277], [0.0, 5.522, -2.277], [0.0, 0.0, -2.277], [1.594, 2.761, -2.277], [-3.188, 5.522, -0.32], [-1.594, 2.761, -0.32], [0.0, 5.522, -0.32], [0.0, 0.0, -0.32], [1.594, 2.761, -0.32], [-4.783, 6.443, 0.32], [-3.188, 3.682, 0.32], [-1.594, 6.443, 0.32], [3.188, 3.682, 0.32], [0.0, 3.682, 0.32], [-4.783, 6.443, 2.277], [-3.188, 3.682, 2.277], [-1.594, 6.443, 2.277], [3.188, 3.682, 2.277], [0.0, 3.682, 2.277], [-3.188, 5.522, 2.917], [-1.594, 2.761, 2.917], [0.0, 5.522, 2.917], [0.0, 0.0, 2.917], [1.594, 2.761, 2.917], [-3.184, 5.521, 4.867], [-1.588, 2.757, 4.871], [0.005, 5.518, 4.87], [0.008, -0.003, 4.873], [1.602, 2.756, 4.868], [-4.773, 6.441, 5.519], [-3.183, 3.681, 5.503], [-1.591, 6.439, 5.508], [3.194, 3.675, 5.51], [0.01, 3.676, 5.509], [-3.182, 3.68, 7.452], [-1.589, 6.434, 7.46], [0.021, 3.671, 7.462], [3.199, 3.666, 7.462], [1.617, 0.918, 7.478], [-1.585, 2.752, 8.069], [0.007, 5.518, 8.08], [-6.356, 5.517, 8.094], [-3.172, 5.508, 8.126], [1.61, 2.757, 8.137], [-1.587, 2.74, 10.003], [-0.005, 5.519, 10.024], [-6.331, 5.516, 10.042], [-3.152, 5.481, 10.096], [1.618, 2.77, 10.113], [-0.026, 3.691, 10.668], [-3.192, 3.614, 10.702], [3.254, 3.681, 10.699], [-1.572, 6.451, 10.709], [-4.729, 6.433, 10.732], [-0.284, 3.82, 12.542], [-3.056, 3.221, 12.581], [-4.694, 6.363, 12.625], [3.463, 3.8, 12.594], [-1.762, 6.653, 12.608], [0.295, 2.093, 13.222], [1.415, 3.879, 14.685], [-2.351, 4.852, 14.671], [0.222, 0.194, 14.79], [0.054, 6.193, 14.767], [-1.0, 2.54, 14.937], [-3.69, 7.081, 15.216], [-2.89, 2.991, 17.016], [-1.831, 6.627, 17.078], [0.784, 2.047, 17.078], [-4.27, 5.211, 17.055], [3.213, 3.457, 17.075], [-0.468, 4.383, 17.003], [-2.366, 4.806, 19.229], [0.281, 0.203, 19.269], [1.354, 3.894, 19.245], [0.026, 6.191, 19.317], [2.676, 1.583, 19.329], [-1.038, 2.514, 19.318], [-0.511, 4.343, 21.422], [-4.225, 5.263, 21.42], [3.213, 3.43, 21.42], [-1.834, 6.646, 21.427], [0.816, 2.048, 21.428], [-2.897, 2.958, 21.426], [0.021, 6.178, 23.498], [2.679, 1.588, 23.48], [-1.046, 2.494, 23.536], [-2.379, 4.81, 23.702], [0.297, 0.187, 23.684], [1.35, 3.885, 23.672], [-0.511, 4.354, 25.788], [-4.2, 5.261, 25.846], [3.262, 3.453, 25.79], [-1.799, 6.64, 25.842], [0.818, 2.031, 25.75], [-2.852, 2.991, 25.802]]}}], "notes_on_the_results": {"notes": ["in cell 1 the two interfaces together hold much more N than the semiconductor's formula gives, as the search could add and remove atoms; a real contact with less N to draw on could have another barrier", "the search could add or remove atoms at the chemical potentials given, as if from a reservoir, and the interface energy includes what that gained; had the two crystals been their only source, with pure elements left over, the same cells would give 1.22 J/m², or less if those elements reacted in turn"]}, "run_times": ["structure search with the learned potential PET-MAD (137 atoms): 1,031 s on 16 vCPUs (AMD EPYC).", "r²SCAN relaxation in our DFT code (137 atoms): 271 s on 16 vCPUs (AMD EPYC).", "r²SCAN single point in our DFT code (137 atoms): 682 s on 16 vCPUs (AMD EPYC)."]}